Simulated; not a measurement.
{"material": "amorphous SiO₂/largely crystalline HfO₂ with an oxide layer of Th", "family": "dipole layers between amorphous silica and largely crystalline hafnia", "design": {"dopant": "Th", "codopant": null, "share": 50}, "added_cations_1e14_per_cm2": {"Th": 7.26}, "method": "Learned potentials made this structure. NEP89 quenched the two films, and PET-MAD relaxed them, and then, with every mass set to 25 u, melted the middle of the stack at 5000 K, held it at 3200 K for 4.5 ps, cooled it to 1400 K in 9 ps and then to 100 K, and relaxed it. r²SCAN at 500 eV (PAW, Γ point, dipole correction) then relaxed it for up to 12 steps, towards 0.12 eV/Å. Atoms tagged 0 stayed where the potentials put them, and those tagged 2 moved as one body. The undoped stacks' and crystalline oxides' values were calculated beforehand in the DFT code, with the same PAW files. A threshold shift is the vacuum step of a blank, which is the same stack with a layer of HfO₂, less this stack's.", "check_against_measurements": "This method missed its check: for six elements, differences between mean shifts were 0.32 V off, where 0.25 was allowed and predicting no change gives 0.44. That supports a large change's direction, and not its size. The other quantities are unchecked. No measured shift was compared for Th.", "limits": "There is no silicon channel, gate metal or fixed charge, and the layer was put at the interface by hand. The potentials have no explicit long-range electrostatics. PET-MAD's energies favour large dipoles more than r²SCAN's do, so it probably exaggerates differences between layers. The slab's free faces can set its gap. The melt's height is fixed by an assumed volume for each oxide, which the added thickness mostly repeats.", "note": "This is one small glass. Its step scatters from glass to glass by 0.6 to 1.2 V, depending on the layer, so only the mean of many is a prediction. A state's shares are as the DFT code divides it among the atoms, and another division would give other shares.", "zero_of_the_shifts": "The blank only adds HfO₂ to HfO₂, which should shift nothing, yet its vacuum step lies 0.26 ± 0.05 V from that of the stack with no layer, for an unknown cause. So the zero of these shifts is unsure by about that much, and those from the blank were mostly more negative than the measured ones.", "threshold_shift_of_all_cells_V": {"mean": -0.469, "standard_error": 0.066, "cells": 127, "mean_from_the_stack_with_no_layer": -0.197}, "r2SCAN": {"vacuum_step_hafnia_less_silica_eV": -0.318, "slab_gap_eV": 3.499, "highest_filled_state_shares": {"Si": 0.0, "O": 0.87, "Hf": 0.01, "Th": 0.12}, "lowest_empty_state_shares": {"Si": 0.41, "O": 0.58, "Hf": 0.0, "Th": 0.02}, "threshold_shift_V": -1.226, "largest_force_left_eV_per_angstrom": 0.099, "dopants": {"Th": {"effective_coordination_number": 5.81, "oxygen_bond_angstrom": 2.346, "share_of_its_oxygens_on_Si": 0.31, "share_of_its_oxygens_on_Hf": 0.59}}, "Si_O_Si_bridges": 42, "oxygens_on_one_Si": 11, "O_O_bonds": 0}, "structure_from_the_learned_potentials": {"cell_angstrom": [10.5, 10.5, 30.0], "elements": "Si O Si Si Si O O O O Si O O Si O O O O O Si O O Si O O Si Si O Si O Si O O O O Si O O Si O Si O O O Si Si O Si Si Si O Si O O O Si O O O O O O O O Si O O O O O Si O O Hf O Hf O O O O O O Hf O O O Hf Hf O Hf O O Hf Hf Hf O O Hf O Hf O O Hf Hf Hf O Hf O O O Hf O O Hf Hf Hf O O O O O O Hf O O Hf O O O O O O O O O O Hf O O Hf Hf O O O O O O Th Th O Th O Th O O O Th O O Th Th O Th O O O O O O", "tags": "000010011100010000011100110110011101101110000110110000111001101111001000221212122212212122222111211121122122221122122121122111222221111112111111111111111111111111111111", "positions_angstrom": [[8.664, 9.329, 6.406], [10.185, 8.838, 6.345], [7.684, 6.596, 6.259], [7.259, 2.282, 8.685], [7.994, 8.77, 11.825], [2.057, 10.131, 6.327], [5.978, 1.662, 7.891], [9.438, 4.702, 14.365], [0.726, 3.434, 12.826], [2.773, 2.389, 9.269], [9.453, 3.037, 5.412], [3.985, 9.291, 7.802], [4.941, 5.082, 6.432], [10.146, 10.38, 9.526], [10.035, 4.465, 7.661], [1.264, 8.725, 8.391], [8.048, 9.364, 7.926], [1.68, 3.224, 8.458], [7.469, 8.053, 8.726], [6.56, 9.377, 12.328], [3.591, 7.336, 9.77], [2.833, 5.817, 13.761], [6.226, 5.941, 5.916], [8.746, 0.332, 5.796], [5.244, 4.339, 9.345], [4.074, 6.489, 11.085], [8.416, 2.32, 7.57], [9.193, 0.727, 10.611], [4.17, 3.155, 9.457], [5.539, 1.998, 6.346], [4.389, 0.881, 6.075], [2.889, 6.015, 12.076], [3.419, 8.395, 16.784], [7.895, 1.372, 9.894], [3.386, 0.126, 7.117], [2.221, 2.186, 10.773], [0.561, 5.013, 10.085], [2.026, 5.938, 6.28], [3.498, 0.799, 14.881], [5.031, 9.122, 11.905], [6.739, 3.697, 9.29], [6.88, 1.986, 5.423], [7.811, 8.13, 5.658], [4.512, 8.522, 9.104], [0.859, 4.606, 8.575], [10.184, 1.81, 11.223], [1.113, 2.079, 11.942], [1.22, 8.806, 6.769], [10.292, 3.319, 14.218], [5.081, 5.279, 10.667], [9.922, 4.499, 6.032], [8.8, 5.603, 5.637], [1.813, 5.718, 7.881], [5.887, 7.891, 8.585], [2.735, 10.477, 13.736], [2.203, 1.536, 17.127], [7.921, 8.169, 10.264], [4.932, 5.23, 8.036], [3.539, 5.602, 5.814], [3.636, 6.825, 14.747], [1.688, 0.936, 12.905], [0.9, 5.006, 5.516], [4.807, 9.542, 10.336], [0.386, 8.993, 9.664], [0.392, 8.039, 10.863], [8.864, 10.134, 11.733], [4.967, 3.49, 6.122], [1.839, 7.519, 6.027], [1.829, 9.295, 14.344], [8.409, 1.913, 5.999], [7.998, 6.759, 7.874], [3.024, 1.074, 8.36], [6.141, 5.292, 23.062], [7.252, 3.542, 22.771], [4.706, 3.495, 20.364], [9.974, 0.04, 22.574], [6.794, 3.846, 14.673], [7.583, 1.793, 24.585], [6.499, 6.881, 15.102], [4.774, 1.79, 24.537], [9.973, 3.535, 22.57], [3.476, 0.04, 24.16], [8.092, 0.372, 17.056], [2.004, 0.039, 22.768], [7.254, 0.044, 22.772], [4.476, 6.985, 20.402], [0.889, 1.789, 23.051], [0.592, 3.578, 18.807], [0.891, 8.79, 23.053], [2.332, 8.791, 24.583], [2.332, 1.792, 24.577], [8.728, 3.54, 24.158], [0.891, 5.288, 23.052], [9.982, 3.501, 20.494], [8.281, 10.088, 19.427], [5.162, 2.222, 16.622], [6.142, 8.794, 23.06], [8.451, 2.829, 17.367], [9.897, 6.919, 20.371], [8.232, 7.352, 19.292], [4.725, 0.042, 22.577], [7.475, 1.443, 18.758], [4.991, 7.036, 16.406], [8.728, 0.042, 24.16], [7.585, 5.291, 24.588], [2.064, 1.747, 19.176], [10.026, 1.791, 24.53], [4.775, 5.291, 24.536], [2.003, 7.04, 22.77], [6.138, 1.793, 23.061], [2.801, 7.203, 19.436], [5.953, 5.359, 20.916], [3.477, 7.039, 24.162], [3.474, 3.54, 24.16], [4.716, 0.208, 20.444], [9.971, 7.039, 22.57], [4.775, 8.789, 24.533], [5.466, 6.73, 18.621], [2.332, 5.29, 24.582], [3.209, 0.007, 19.061], [5.999, 1.78, 20.926], [8.731, 7.04, 24.161], [7.585, 8.796, 24.587], [5.732, 0.473, 18.705], [7.067, 5.57, 19.196], [10.342, 9.459, 16.505], [4.724, 7.04, 22.577], [10.026, 5.288, 24.527], [4.724, 3.54, 22.578], [2.004, 3.542, 22.765], [10.027, 8.785, 24.529], [0.733, 5.294, 20.918], [8.723, 1.976, 20.265], [7.68, 5.371, 17.29], [0.745, 1.8, 20.939], [9.901, 0.111, 20.405], [3.47, 1.898, 20.689], [7.253, 7.043, 22.777], [6.534, 3.69, 16.596], [2.058, 5.364, 19.16], [4.931, 4.966, 16.604], [0.318, 0.647, 18.726], [9.688, 6.996, 16.18], [0.204, 8.762, 20.807], [1.262, 6.229, 13.997], [4.992, 7.476, 11.996], [3.15, 3.467, 16.169], [1.41, 7.805, 15.885], [8.587, 7.596, 12.732], [10.44, 5.94, 11.982], [0.257, 6.431, 18.665], [9.963, 4.973, 16.936], [3.243, 4.312, 14.087], [3.496, 5.115, 20.636], [0.729, 3.37, 15.595], [7.234, 5.6, 13.53], [1.948, 5.416, 17.03], [6.296, 3.571, 18.905], [10.207, 1.153, 16.49], [4.287, 0.014, 16.944], [9.611, 1.889, 14.389], [8.232, 8.634, 17.317], [3.888, 9.845, 12.739], [5.376, 8.804, 20.86], [8.534, 5.068, 11.852], [8.733, 5.044, 20.255], [6.041, 8.819, 16.814], [3.239, 3.511, 18.712]]}, "structure_after_r2SCAN": {"cell_angstrom": [10.5, 10.5, 30.0], "elements": "Si O Si Si Si O O O O Si O O Si O O O O O Si O O Si O O Si Si O Si O Si O O O O Si O O Si O Si O O O Si Si O Si Si Si O Si O O O Si O O O O O O O O Si O O O O O Si O O Hf O Hf O O O O O O Hf O O O Hf Hf O Hf O O Hf Hf Hf O O Hf O Hf O O Hf Hf Hf O Hf O O O Hf O O Hf Hf Hf O O O O O O Hf O O Hf O O O O O O O O O O Hf O O Hf Hf O O O O O O Th Th O Th O Th O O O Th O O Th Th O Th O O O O O O", "tags": "000010011100010000011100110110011101101110000110110000111001101111001000221212122212212122222111211121122122221122122121122111222221111112111111111111111111111111111111", "positions_angstrom": [[8.664, 9.329, 6.406], [10.185, 8.838, 6.345], [7.684, 6.596, 6.259], [7.259, 2.282, 8.685], [7.942, 8.822, 11.83], [2.057, 10.131, 6.327], [5.978, 1.662, 7.891], [9.295, 4.704, 14.053], [0.669, 3.424, 12.727], [2.784, 2.396, 9.258], [9.453, 3.037, 5.412], [3.985, 9.291, 7.802], [4.941, 5.082, 6.432], [10.109, 10.361, 9.5], [10.035, 4.465, 7.661], [1.264, 8.725, 8.391], [8.048, 9.364, 7.926], [1.68, 3.224, 8.458], [7.469, 8.053, 8.726], [6.499, 9.422, 12.322], [3.585, 7.324, 9.713], [2.729, 5.834, 13.632], [6.226, 5.941, 5.916], [8.746, 0.332, 5.796], [5.252, 4.336, 9.34], [4.048, 6.491, 11.034], [8.416, 2.32, 7.57], [9.164, 0.725, 10.576], [4.189, 3.147, 9.427], [5.539, 1.998, 6.346], [4.389, 0.881, 6.075], [2.828, 6.039, 11.964], [3.266, 8.384, 16.634], [7.844, 1.339, 9.876], [3.386, 0.126, 7.117], [2.243, 2.195, 10.755], [0.524, 5.006, 10.071], [2.026, 5.938, 6.28], [3.395, 0.905, 14.705], [4.975, 9.127, 11.897], [6.748, 3.704, 9.271], [6.88, 1.986, 5.423], [7.811, 8.13, 5.658], [4.512, 8.522, 9.104], [0.859, 4.606, 8.575], [10.161, 1.857, 11.068], [1.066, 2.085, 11.849], [1.22, 8.806, 6.769], [10.138, 3.315, 14.047], [5.07, 5.277, 10.656], [9.922, 4.499, 6.032], [8.8, 5.603, 5.637], [1.813, 5.718, 7.881], [5.887, 7.891, 8.585], [2.614, 10.488, 13.654], [1.984, 1.563, 16.927], [7.883, 8.211, 10.27], [4.932, 5.23, 8.036], [3.539, 5.602, 5.814], [3.589, 6.835, 14.558], [1.549, 0.86, 12.757], [0.9, 5.006, 5.516], [4.769, 9.55, 10.328], [0.384, 8.997, 9.666], [0.358, 8.031, 10.85], [8.837, 10.17, 11.732], [4.967, 3.49, 6.122], [1.839, 7.519, 6.027], [1.699, 9.38, 14.364], [8.409, 1.913, 5.999], [7.998, 6.759, 7.874], [3.024, 1.074, 8.36], [5.907, 5.333, 22.868], [7.018, 3.584, 22.578], [4.503, 3.524, 20.17], [9.74, 0.081, 22.38], [6.668, 3.878, 14.516], [7.349, 1.834, 24.392], [6.461, 6.93, 15.046], [4.54, 1.831, 24.344], [9.739, 3.576, 22.376], [3.242, 0.081, 23.967], [7.939, 0.336, 16.798], [1.77, 0.08, 22.575], [7.02, 0.086, 22.579], [4.282, 7.026, 20.206], [0.655, 1.83, 22.857], [0.398, 3.623, 18.627], [0.657, 8.831, 22.86], [2.098, 8.832, 24.39], [2.098, 1.833, 24.383], [8.495, 3.581, 23.965], [0.657, 5.33, 22.858], [9.778, 3.521, 20.311], [8.111, 10.111, 19.2], [4.99, 2.243, 16.473], [5.908, 8.835, 22.866], [8.285, 2.824, 17.149], [9.695, 6.96, 20.163], [8.037, 7.373, 19.088], [4.491, 0.084, 22.384], [7.313, 1.418, 18.508], [4.842, 7.052, 16.248], [8.494, 0.083, 23.967], [7.351, 5.332, 24.394], [1.87, 1.777, 18.985], [9.792, 1.832, 24.337], [4.541, 5.332, 24.343], [1.769, 7.081, 22.576], [5.904, 1.834, 22.868], [2.61, 7.243, 19.245], [5.745, 5.403, 20.728], [3.243, 7.08, 23.968], [3.24, 3.581, 23.967], [4.516, 0.251, 20.252], [9.738, 7.08, 22.376], [4.541, 8.83, 24.34], [5.285, 6.772, 18.423], [2.098, 5.331, 24.389], [3.023, 0.051, 18.864], [5.776, 1.824, 20.748], [8.497, 7.081, 23.968], [7.351, 8.837, 24.394], [5.559, 0.472, 18.528], [6.864, 5.587, 19.026], [10.158, 9.376, 16.432], [4.49, 7.081, 22.384], [9.793, 5.329, 24.333], [4.49, 3.581, 22.385], [1.77, 3.583, 22.572], [9.793, 8.826, 24.336], [0.526, 5.331, 20.725], [8.525, 2.008, 20.029], [7.492, 5.375, 17.126], [0.543, 1.833, 20.744], [9.698, 0.142, 20.203], [3.257, 1.935, 20.504], [7.019, 7.084, 22.584], [6.355, 3.701, 16.421], [1.865, 5.404, 18.993], [4.758, 4.975, 16.406], [0.122, 0.692, 18.531], [9.542, 6.917, 15.967], [-0.002, 8.8, 20.608], [1.167, 6.274, 13.867], [4.989, 7.469, 11.94], [2.978, 3.491, 16.034], [1.23, 7.768, 15.829], [8.514, 7.656, 12.753], [10.264, 5.945, 11.942], [0.085, 6.498, 18.466], [9.737, 4.933, 16.814], [3.088, 4.314, 13.94], [3.296, 5.156, 20.45], [0.504, 3.378, 15.457], [7.029, 5.656, 13.368], [1.776, 5.446, 16.848], [6.096, 3.609, 18.724], [10.066, 1.084, 16.272], [4.14, 0.007, 16.758], [9.471, 1.872, 14.164], [8.022, 8.578, 17.048], [3.77, 9.765, 12.709], [5.166, 8.841, 20.672], [8.306, 5.234, 11.627], [8.551, 5.065, 20.024], [5.826, 8.889, 16.595], [3.048, 3.54, 18.527]]}, "run_times": ["melt and quench of 2 cells with the learned potential PET-MAD, 64 runs (168 atoms): 2,776 to 5,001 s each on 4 vCPUs (AMD EPYC, Intel Xeon).", "r²SCAN relaxation, 127 runs (168 atoms): 162 to 802 s each on 16 vCPUs (AMD EPYC, Intel Xeon).", "HSE06 single point, 4 runs (168 atoms): 509 to 933 s each on 16 vCPUs (AMD EPYC, Intel Xeon)."]}